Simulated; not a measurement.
{"formula": "GaSCl", "space_group": "Pmn2_1", "property": "one free layer's structure and bands, and the energy to peel it off the crystal", "method": {"name": "r²SCAN+rVV10, with HSE06 for the gap that is marked so", "program": "dft", "known_error": "In our tests its exfoliation energies lay within the wide scatter of measurements for three crystals and 35% under the one measurement for a fourth, the gaps of 11 monolayers were on average a fifth narrower than tunnelling spectra give on a substrate (which itself narrows them), and the ionisation energies of three dichalcogenides were within 0.15 eV of the usual values on a substrate, so that with the narrow gaps their affinities came out 0.4 to 0.6 eV too large, while wide-gap BN's ionisation energy was 1.5 eV too small. Those tests were all without HSE06."}, "notes": ["The layer's values leave out spin–orbit coupling.", "The shortest contact between the crystal's layers is S–Cl.", "The layer was relaxed with about 14 Å of vacuum between its images, keeping its symmetry, and wasn't tested for distortions or unstable vibrations. Its cell is converged to about 0.3% by its stress, with any steps made between relaxations in fixed cells.", "The space group and the ground state are the bulk crystal's, as are the sizes of the errors in the later notes, though their warnings about the method hold for the layer too.", "The remaining notes are on the crystal's structure and ground state.", "The gap in r²SCAN+rVV10 is typically 20 to 30% too narrow, by our tests."], "caution": "Some of these results are doubtful; see the notes after them.", "values": {"exfoliation_energy_meV_per_Å2": 14.1, "exfoliation_energy_meV_per_atom": 45, "layer_band_gap_eV": 3.83, "layer_gap_is_direct": true, "layer_valence_top_at": "Γ", "layer_conduction_bottom_at": "Γ", "layer_band_gap_hse06_eV": 4.6, "layer_ionisation_energy_eV": 7.98, "layer_electron_affinity_eV": 4.15, "layer_magnetic_order": "none", "layer_thickness_between_outermost_nuclei_Å": 5.43, "layer_strain_when_freed_percent": {"least": -0.2, "greatest": 0.2}, "layer_spacing_in_the_crystal_Å": 7.37, "shortest_contact_between_layers_Å": 3.65}, "structure": {"free_layer": {"layer_group_in_its_standard_setting": "pm2_1n", "cell": {"a": 3.652, "b": 5.223, "gamma": 90.0}, "columns": ["element", "x", "y", "height_Å"], "atoms": [["Ga", 0.0, 0.1129, -0.946], ["Ga", 0.5, 0.6129, 0.946], ["S", 0.5, 0.3827, -1.017], ["S", 0.0, 0.8827, 1.017], ["Cl", 0.0, 0.8861, -2.717], ["Cl", 0.5, 0.3861, 2.717]], "relaxed_in": "r²SCAN+rVV10"}, "bulk_crystal": {"cell": {"a": 3.646, "b": 7.365, "c": 5.232}, "sites": [["Ga", "2a", 0, 0.1279, 0], ["S", "2a", 0, 0.8612, 0.2306], ["Cl", "2a", 0, 0.3653, 0.2337]], "relaxed_in": "r²SCAN+rVV10", "starting_structure": "a calculated one from the Alexandria database"}}, "ground_state": {"method": "r²SCAN+rVV10", "program": "dft", "energy_above_hull_meV_per_atom": 0, "magnetic_order": "none"}, "notes_on_the_results": {"notes": ["Where the edges lie is less sure than the gap, since other valleys may come close.", "In HSE06, by the DFT code, at the same positions and without spin–orbit coupling, the layer's gap is 4.60 eV, direct or nearly so. The crystal's gap in HSE06 is 4.40 eV."]}, "run_times": {"this_property": ["r²SCAN+rVV10 single point, 5 runs (6 atoms): from 9 s to 12 s (both of those: 140 k-points) on 4 vCPUs (Intel Xeon), summing to 53 s.", "r²SCAN+rVV10 relaxation in a fixed cell, 4 runs (6 atoms, 35 k-points, cell with vacuum): from 11 s (4 steps) to 15 s (5 steps) on 4 vCPUs (Intel Xeon), summing to 50 s.", "r²SCAN+rVV10 single point with band energies, 2 runs (6 atoms, 35 k-points, cell with vacuum): 13 s (bands at 8 k-points) and 22 s (bands at 58 k-points) on 4 vCPUs (Intel Xeon).", "HSE06 single point (6 atoms, 18 k-points, cell with vacuum): 11 s on 16 vCPUs (Intel Xeon).", "HSE06 single point with band energies (6 atoms, 40 k-points, bands at 1 k-point): 8 s on 16 vCPUs (Intel Xeon).", "Together these used 14 vCPU-minutes."]}}